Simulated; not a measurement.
{"subject": "A step of wet etching: the Ge–Si bond of GeF₃–SiH₃, attacked in water by H₂O₂, as an oxidant, with 3 further water molecules", "context": "The cluster is a free molecule that stands for one site of SiGe, with no lattice to hold it. The etchant is met in peroxide baths. Clusters and etchants are crossed systematically, so this needn't be a workable etch, and one step's rate isn't a film's etch rate.", "cluster_smiles": "[F][Ge:1]([F])([F])[SiH3:2]", "etchant_smiles": "[OH:3][OH:4]", "numbered_atoms": "1 is the centre, 2 leaves it, and 3 or an atom like it attacks, and parts from 4. Protons on N, O, S and halogens are free to move, so the names are of the starting forms.", "total_charge": 0, "method": {"search": "A learned potential (OrbMol-v2), with a correction for the solvent that we fitted to DFT, searched at random for the complexes, intermediates and saddles, with protons passing directly or by way of the other molecules. It kept only paths on which the named etchant breaks the named bond, though a water may bind the centre too, and which leave the cluster's other bonds whole. So an attack by another of the molecules, on another bond or on a capping group may be faster. Most of that search ran on a quicker network that we taught to copy the potential, which then refined the lowest. A further search sought only a 1,2-shift, in which the oxidant's O binds one end of the bond, and the other end moves on to it as the oxidant splits. All structures are closed shells, so no path by way of radicals, or of the solid's own electrons and holes, was searched.", "structures_and_vibrations": "B3LYP-D4 in PySCF, in a C-PCM continuum of water with SMD's radii (but at least 2 Å for metals), then converged the lowest candidates, followed each saddle downhill to both its ends by relaxations in short steps, and gave the vibrations, by differences of its forces. Its basis is def2-SVP on H to F, and def2-TZVP on heavier atoms without the main groups' f functions, with diffuse functions on N, chalcogens and halogens. Every structure, vibration and energy here is from DFT or beyond. ", "energies": "Final energies are single points by PySCF, in the def2-TZVPD basis with density fitting, in SMD's continuum of water at 25 °C, with SMD18's radii for Br and I and at least 2 Å for each metal. Elements past Kr have def2's scalar-relativistic core potentials, and there is no other relativity, no spin–orbit coupling and no counterpoise correction. The second continuum is C-PCM, with 1.2 times the van der Waals radii (1.32 Å for H, and at least 2.4 Å for metals) and no surface tensions. The values in a vacuum are on the same structures. There most ions with two or more negative charges don't bind their last electrons, which only the basis holds in. CCSD(T) is a composite estimate of its basis limit in a vacuum, with ωB97M-V's solvation energy added: Hartree–Fock in quadruple zeta, MP2's correlation extrapolated from triple and quadruple zeta (both by PySCF), and Psi4's DLPNO-CCSD(T) less its local MP2 in triple zeta, with its normal cut-offs, but for a tight one on pairs and looser ones on triples. The bases are jun-cc-pV(n+d)Z for H, B to F and Al to Cl, cc-pwCVnZ for the d block, and aug-cc-pwCVnZ less its highest diffuse shell for the heavier p block, with core potentials from Cu on. The d block's outer cores and the heavier p block's d shells are correlated, and other cores are frozen. On 14 small reactions of ours, the local approximation was 0.014 eV (0.6% of their mean size) from canonical CCSD(T) on average, and at most 0.04 eV (3%), and bound every complex a little too weakly.", "charges_and_bond_orders": "Charges, Wiberg's bond orders (both in intrinsic atomic orbitals) and frontier levels are ωB97M-V's in SMD. Atoms are numbered by their lines in that point's own structure, and angles are in degrees.", "free_energies": "A free energy adds to each method's energy the zero-point and thermal terms of a rigid rotor and harmonic oscillator, with Grimme's free-rotor entropy for soft modes, at 1 mol/L. Each state is the lowest arrangement that was found for it, with no symmetry number or entropy of conformers, so values are for one bond. Changes of conformer and of hydrogen bonds, the moves of protons away from an intermediate's centre or within the reactants' and products' complexes, and a metal's uptake of water are all taken to be fast.", "barriers_and_rates": "The barrier is the largest rise in free energy along the path, from the separate reactants, their complex, or any intermediate that is reached before that rise's top. B3LYP-D4, with estimated thermal terms, judges which minima off the path are so reached. But where such a minimum seemed deep enough to raise the barrier, and its way in lay within about 30 kJ/mol of that top, ωB97M-V at 25 °C settles it for all methods. Every method's barrier is along the path that is lowest by ωB97M-V, which needn't be its own lowest. Rates are Eyring's, with no tunnelling or recrossing. The continuum is that of pure water at 25 °C at every temperature, which is a rough stand-in for a hot or concentrated bath, and its own entropy is counted in the energy. Bringing molecules together costs a gas's entropy here, so a barrier from the separate reactants probably grows too fast with temperature, by roughly 15 kJ/mol in 100 K, and these rates give no reliable activation energy."}, "known_errors": "These calculations missed their check against measurements, in every method. On 31 measured rates of molecules in water, ωB97M-V's barriers are 13 kJ/mol (17%) off on average, which is over a hundredfold in rate. It orders 49 of 53 clearly different pairs of molecules' rates rightly, but its differences are about as far off as the measured ones are large. Against 19 etch rates of Si, Ge and their compounds, each taken as one site's barrier, it's 27 kJ/mol (30%) off, and orders only 16 of 21 clear pairs rightly, so it doesn't predict selectivities. Its 22 activation energies are 30 kJ/mol (51%) too low on average. No molecule tested an oxidation, fluoride's attack on Si, or any bond of Si or Ge but Si–O, and nothing tested HfO₂, ZrO₂, a low-k film or any III–V compound but AlN. For bonds of Ge, ωB97M-V rightly makes SiGe slower than Si in TMAH, but with a barrier 40 kJ/mol (46%) too high. That of Ge in H₂O₂ is 57 (83%) too high, which wrongly makes it slower than Si there, though it really etches far faster. In our oxidations by peroxides, ωB97M-V is on average 14 kJ/mol (about 12% of the barrier) above CCSD(T) at 100 highest saddles whose O–O is over 1.7 Å, by up to 49, but on average level with it at 292 shorter ones. So a barrier with a long O–O is probably too high, and its choice between two mechanisms with unlike O–O lengths is unreliable. The products' complex is the lowest oxidised form that was found, which may lie further steps beyond the last saddle. In our own tests, three new searches in place of the one, with an earlier and less thorough way of following them up, moved 102 barriers by 4 kJ/mol (6%) on average, 13 of them by over 10, and by at most 26. Converging and vibrating the structures again in a triple-zeta basis on every atom moved 21 smaller cases' barriers by 1.2 kJ/mol (1.4%) on average, and by at most 4. The forces leave out the grid's response. Adding it, on a finer grid, moved 34 structures' free energies by 0.3 kJ/mol on average (0.4% of a typical barrier), and by at most 3.", "separate_reactants": {"about": "The zero of every level is the cluster alone at 1 mol/L, and the etchant together with its waters at 1 mol/L, each in the continuum.", "cluster": {"centre": "Ge2", "centre's_charge": 1.5, "centre's_neighbours": [{"atoms": "Ge2–Si5", "group": "SiH₃, which leaves", "length_ang": 2.409, "bond_order": 0.89, "charge": 0.5}, {"atoms": "Ge2–F1", "group": "F", "length_ang": 1.765, "bond_order": 0.65, "charge": -0.57, "hydrogen_bonds_accepted": 0, "angle_from_the_leaving_atom": 117}, {"atoms": "Ge2–F3", "group": "F", "length_ang": 1.765, "bond_order": 0.65, "charge": -0.57, "hydrogen_bonds_accepted": 0, "angle_from_the_leaving_atom": 117}, {"atoms": "Ge2–F4", "group": "F", "length_ang": 1.765, "bond_order": 0.65, "charge": -0.57, "hydrogen_bonds_accepted": 0, "angle_from_the_leaving_atom": 117}], "highest_filled_eV": -11.655, "lowest_empty_eV": 0.528}, "etchant_with_its_waters": {"molecules": "H₂O₂ + 3 H₂O", "highest_filled_eV": -10.452}}, "mechanism": "oxidation in several steps", "lowest_path_found": [{"point": "the reactants' complex", "molecules": "GeSiH₃F₃ + H₂O₂ + 3 H₂O", "free_energy_at_25_C_kJ_per_mol": {"ωB97M-V": 21.0, "PBE0-D3(BJ)": 25.1, "r²SCAN-D4": 17.3, "LC-ωPBE-D3(BJ)": 28.5, "ωB97M-V in C-PCM": 18.6}, "energy_without_thermal_terms_by_ωB97M-V_kJ_per_mol": -34.5, "centre": "Ge2", "centre's_charge": 1.45, "centre's_neighbours": [{"atoms": "Ge2–Si5", "group": "SiH₃, which leaves", "length_ang": 2.401, "bond_order": 0.89, "charge": 0.51}, {"atoms": "Ge2–F1", "group": "F", "length_ang": 1.772, "bond_order": 0.63, "charge": -0.56, "hydrogen_bonds_accepted": 1, "angle_from_the_leaving_atom": 123}, {"atoms": "Ge2–F3", "group": "F", "length_ang": 1.786, "bond_order": 0.61, "charge": -0.59, "hydrogen_bonds_accepted": 0, "angle_from_the_leaving_atom": 112}, {"atoms": "Ge2–F4", "group": "F", "length_ang": 1.774, "bond_order": 0.62, "charge": -0.56, "hydrogen_bonds_accepted": 1, "angle_from_the_leaving_atom": 122}], "imaginary_modes_counted_as_real_per_cm": ["13i"]}, {"point": "held point 1", "what": "No lower saddle was found for this part, in which Si5–O6 forms, Ge2–Si5 breaks, H14 moves from O6 to O8 and H17 moves from O8 to O9. In its place this is the structure relaxed with Si5–O6 held apart, from which DFT falls to the bonded side when it's let go.", "force_left_on_that_bond_eV_per_ang": 0.1, "free_energy_at_25_C_kJ_per_mol": {"ωB97M-V": 27.8, "PBE0-D3(BJ)": 32.3, "r²SCAN-D4": 28.3, "LC-ωPBE-D3(BJ)": 30.1, "ωB97M-V in C-PCM": 25.1}, "energy_without_thermal_terms_by_ωB97M-V_kJ_per_mol": -18.3, "centre": "Ge2", "centre's_charge": 1.46, "centre's_neighbours": [{"atoms": "Ge2–Si5", "group": "SiH₃, which leaves", "length_ang": 2.403, "bond_order": 0.89, "charge": 0.48}, {"atoms": "Ge2–F1", "group": "F", "length_ang": 1.769, "bond_order": 0.64, "charge": -0.57, "hydrogen_bonds_accepted": 0, "angle_from_the_leaving_atom": 122}, {"atoms": "Ge2–F3", "group": "F", "length_ang": 1.788, "bond_order": 0.61, "charge": -0.59, "hydrogen_bonds_accepted": 0, "angle_from_the_leaving_atom": 112}, {"atoms": "Ge2–F4", "group": "F", "length_ang": 1.769, "bond_order": 0.63, "charge": -0.57, "hydrogen_bonds_accepted": 0, "angle_from_the_leaving_atom": 121}], "other_changing_bonds": [{"atoms": "Si5–O6", "length_ang": 3.367, "bond_order": 0}], "other_imaginary_modes_counted_as_real_per_cm": ["13i"]}, {"point": "intermediate 1", "what": "an intermediate with the bond broken and nothing in its place", "molecules": "GeF₃⁻ + SiH₄O₂ + H₃O⁺ + 2 H₂O", "free_energy_at_25_C_kJ_per_mol": {"ωB97M-V": -54.8, "PBE0-D3(BJ)": -41.3, "r²SCAN-D4": -51.6, "LC-ωPBE-D3(BJ)": -23.2, "ωB97M-V in C-PCM": -52.8}, "energy_without_thermal_terms_by_ωB97M-V_kJ_per_mol": -119.2, "centre": "Ge2", "centre's_charge": 1.02, "centre's_neighbours": [{"atoms": "Ge2–Si5", "group": "SiH₃(O), which leaves", "length_ang": 5.913, "bond_order": 0, "charge": 1.03}, {"atoms": "Ge2–F1", "group": "F", "length_ang": 1.892, "bond_order": 0.54, "charge": -0.59, "hydrogen_bonds_accepted": 1, "angle_from_the_leaving_atom": 27}, {"atoms": "Ge2–F3", "group": "F", "length_ang": 1.882, "bond_order": 0.56, "charge": -0.6, "hydrogen_bonds_accepted": 1, "angle_from_the_leaving_atom": 65}, {"atoms": "Ge2–F4", "group": "F", "length_ang": 1.904, "bond_order": 0.53, "charge": -0.59, "hydrogen_bonds_accepted": 1, "angle_from_the_leaving_atom": 97}]}, {"point": "saddle 1", "what": "Between the two ends of its descents, Ge2–O7 forms, O6–O7 breaks and H20 moves from O10 to O6.", "unstable_mode_per_cm": "448i", "that_mode_mostly_changes": ["O6–O7", "Ge2–O7"], "free_energy_at_25_C_kJ_per_mol": {"ωB97M-V": 12.2, "PBE0-D3(BJ)": 2.3, "r²SCAN-D4": -38.7, "LC-ωPBE-D3(BJ)": 53.2, "ωB97M-V in C-PCM": 13.2}, "energy_without_thermal_terms_by_ωB97M-V_kJ_per_mol": -41.3, "centre": "Ge2", "centre's_charge": 1.12, "centre's_neighbours": [{"atoms": "Ge2–Si5", "group": "SiH₃(O), which leaves", "length_ang": 4.691, "bond_order": 0, "charge": 1.02}, {"atoms": "Ge2–F1", "group": "F", "length_ang": 1.857, "bond_order": 0.55, "charge": -0.59, "hydrogen_bonds_accepted": 1, "angle_from_the_leaving_atom": 78}, {"atoms": "Ge2–F3", "group": "F", "length_ang": 1.863, "bond_order": 0.54, "charge": -0.59, "hydrogen_bonds_accepted": 1, "angle_from_the_leaving_atom": 114}, {"atoms": "Ge2–F4", "group": "F", "length_ang": 1.845, "bond_order": 0.56, "charge": -0.63, "hydrogen_bonds_accepted": 0, "angle_from_the_leaving_atom": 151}, {"atoms": "Ge2–O7", "group": "OH(O)", "length_ang": 2.293, "bond_order": 0.35, "charge": -0.41, "hydrogen_bonds_accepted": 0, "angle_from_the_leaving_atom": 19}], "other_changing_bonds": [{"atoms": "O6–O7", "length_ang": 1.679, "bond_order": 0.73}], "other_imaginary_modes_counted_as_real_per_cm": ["4i"]}, {"point": "the products' complex", "molecules": "GeSiH₇O₃F₃ + 2 H₂O", "free_energy_at_25_C_kJ_per_mol": {"ωB97M-V": -446.6, "PBE0-D3(BJ)": -420.1, "r²SCAN-D4": -449.6, "LC-ωPBE-D3(BJ)": -439.6, "ωB97M-V in C-PCM": -442.0}, "energy_without_thermal_terms_by_ωB97M-V_kJ_per_mol": -515.8, "centre": "Ge2", "centre's_charge": 1.82, "centre's_neighbours": [{"atoms": "Ge2–Si5", "group": "SiH₃(O), which leaves", "length_ang": 3.148, "bond_order": 0, "charge": 1.03}, {"atoms": "Ge2–F1", "group": "F", "length_ang": 1.817, "bond_order": 0.52, "charge": -0.62, "hydrogen_bonds_accepted": 0}, {"atoms": "Ge2–F3", "group": "F", "length_ang": 1.808, "bond_order": 0.54, "charge": -0.62, "hydrogen_bonds_accepted": 0}, {"atoms": "Ge2–F4", "group": "F", "length_ang": 1.807, "bond_order": 0.54, "charge": -0.62, "hydrogen_bonds_accepted": 0}, {"atoms": "Ge2–O6", "group": "O(Si)", "length_ang": 1.809, "bond_order": 0.65, "charge": -1.0, "hydrogen_bonds_accepted": 0}, {"atoms": "Ge2–O7", "group": "OH₂", "length_ang": 1.974, "bond_order": 0.43, "charge": -0.69, "hydrogen_bonds_accepted": 0}, {"atoms": "Ge2–O9", "group": "OH₂", "length_ang": 2.054, "bond_order": 0.38, "charge": -0.67, "hydrogen_bonds_accepted": 0}]}], "barrier": {"at_25_C_kJ_per_mol": {"ωB97M-V": 72.4, "PBE0-D3(BJ)": 50.4, "r²SCAN-D4": 28.3, "LC-ωPBE-D3(BJ)": 84.4, "ωB97M-V in C-PCM": 67.4}, "range_over_the_methods_kJ_per_mol": 56.1, "that_range_as_percent_of_ωB97M-V's_barrier": 77, "by_ωB97M-V_it_runs": "from intermediate 2, a side well that is reached more easily than that top, to saddle 1", "its_parts_by_ωB97M-V_kJ_per_mol": {"energy_in_a_vacuum": 105.6, "the_continuum": -23.0, "zero_point_energy": -8.8, "thermal_enthalpy": 0.7, "minus_T_times_entropy": -2.0}, "the_same_rise_by_the_structures'_B3LYP-D4_kJ_per_mol": 51.4}, "rates": [{"celsius": 25, "barrier_by_ωB97M-V_kJ_per_mol": 72.4, "log10_of_the_rate_per_second_with_1_mol_per_L_of_etchant": {"ωB97M-V": 0.1, "PBE0-D3(BJ)": 4.0, "r²SCAN-D4": 7.8, "LC-ωPBE-D3(BJ)": -2.0, "ωB97M-V in C-PCM": 1.0}}, {"celsius": 80, "barrier_by_ωB97M-V_kJ_per_mol": 71.7, "log10_of_the_rate_per_second_with_1_mol_per_L_of_etchant": {"ωB97M-V": 2.3, "PBE0-D3(BJ)": 5.5, "r²SCAN-D4": 7.4, "LC-ωPBE-D3(BJ)": 0.5, "ωB97M-V in C-PCM": 3.0}}], "another_path": {"mechanism": "oxidation in several steps", "points": ["the reactants' complex", {"point": "held point 2", "what": "No lower saddle was found for this part, in which Si5–O10 forms, Ge2–Si5 breaks and H20 moves from O10 to O8. In its place this is the structure relaxed with Si5–O10 held apart, from which DFT falls to the bonded side when it's let go.", "force_left_on_that_bond_eV_per_ang": 0.09, "free_energy_at_25_C_kJ_per_mol": {"ωB97M-V": 29.2, "PBE0-D3(BJ)": 34.6, "r²SCAN-D4": 30.0, "LC-ωPBE-D3(BJ)": 33.5, "ωB97M-V in C-PCM": 29.9}, "energy_without_thermal_terms_by_ωB97M-V_kJ_per_mol": -18.5, "centre": "Ge2", "centre's_charge": 1.46, "centre's_neighbours": [{"atoms": "Ge2–Si5", "group": "SiH₃, which leaves", "length_ang": 2.41, "bond_order": 0.88, "charge": 0.49}, {"atoms": "Ge2–F1", "group": "F", "length_ang": 1.779, "bond_order": 0.62, "charge": -0.56, "hydrogen_bonds_accepted": 1, "angle_from_the_leaving_atom": 119}, {"atoms": "Ge2–F3", "group": "F", "length_ang": 1.775, "bond_order": 0.63, "charge": -0.58, "hydrogen_bonds_accepted": 0, "angle_from_the_leaving_atom": 116}, {"atoms": "Ge2–F4", "group": "F", "length_ang": 1.766, "bond_order": 0.64, "charge": -0.57, "hydrogen_bonds_accepted": 0, "angle_from_the_leaving_atom": 120}], "other_changing_bonds": [{"atoms": "Si5–O10", "length_ang": 3.367, "bond_order": 0}]}, {"point": "intermediate 2", "what": "an intermediate with the bond broken and nothing in its place", "molecules": "GeF₃⁻ + SiH₄O + H₂O₂ + H₃O⁺ + H₂O", "free_energy_at_25_C_kJ_per_mol": {"ωB97M-V": -60.2, "PBE0-D3(BJ)": -48.1, "r²SCAN-D4": -54.6, "LC-ωPBE-D3(BJ)": -31.2, "ωB97M-V in C-PCM": -54.2}, "energy_without_thermal_terms_by_ωB97M-V_kJ_per_mol": -123.9, "centre": "Ge2", "centre's_charge": 1.03, "centre's_neighbours": [{"atoms": "Ge2–Si5", "group": "SiH₃(O), which leaves", "length_ang": 5.492, "bond_order": 0, "charge": 1.03}, {"atoms": "Ge2–F1", "group": "F", "length_ang": 1.905, "bond_order": 0.53, "charge": -0.58, "hydrogen_bonds_accepted": 1, "angle_from_the_leaving_atom": 73}, {"atoms": "Ge2–F3", "group": "F", "length_ang": 1.885, "bond_order": 0.55, "charge": -0.59, "hydrogen_bonds_accepted": 1, "angle_from_the_leaving_atom": 82}, {"atoms": "Ge2–F4", "group": "F", "length_ang": 1.894, "bond_order": 0.54, "charge": -0.59, "hydrogen_bonds_accepted": 1, "angle_from_the_leaving_atom": 21}]}, {"point": "saddle 2", "what": "Between the two ends of its descents, Ge2–O7 forms, O6–O7 breaks and H20 moves from O10 to O6.", "unstable_mode_per_cm": "520i", "that_mode_mostly_changes": ["O6–O7", "Ge2–O7", "O10–H20"], "free_energy_at_25_C_kJ_per_mol": {"ωB97M-V": 20.5, "PBE0-D3(BJ)": 14.6, "r²SCAN-D4": -25.3, "LC-ωPBE-D3(BJ)": 59.9, "ωB97M-V in C-PCM": 23.1}, "energy_without_thermal_terms_by_ωB97M-V_kJ_per_mol": -33.1, "centre": "Ge2", "centre's_charge": 1.09, "centre's_neighbours": [{"atoms": "Ge2–Si5", "group": "SiH₃(O), which leaves", "length_ang": 5.107, "bond_order": 0, "charge": 1.04}, {"atoms": "Ge2–F1", "group": "F", "length_ang": 1.846, "bond_order": 0.56, "charge": -0.63, "hydrogen_bonds_accepted": 0, "angle_from_the_leaving_atom": 115}, {"atoms": "Ge2–F3", "group": "F", "length_ang": 1.867, "bond_order": 0.53, "charge": -0.59, "hydrogen_bonds_accepted": 1, "angle_from_the_leaving_atom": 35}, {"atoms": "Ge2–F4", "group": "F", "length_ang": 1.862, "bond_order": 0.54, "charge": -0.6, "hydrogen_bonds_accepted": 1, "angle_from_the_leaving_atom": 66}, {"atoms": "Ge2–O7", "group": "OH(O)", "length_ang": 2.27, "bond_order": 0.35, "charge": -0.38, "hydrogen_bonds_accepted": 0, "angle_from_the_leaving_atom": 72}], "other_changing_bonds": [{"atoms": "O6–O7", "length_ang": 1.634, "bond_order": 0.77}, {"atoms": "O6–H20", "length_ang": 1.073, "bond_order": 0.57}, {"atoms": "O10–H20", "length_ang": 1.41, "bond_order": 0.26}]}, "the products' complex"], "barrier_at_25_C_kJ_per_mol": {"ωB97M-V": 80.8, "PBE0-D3(BJ)": 62.7, "r²SCAN-D4": 30.0, "LC-ωPBE-D3(BJ)": 91.1, "ωB97M-V in C-PCM": 77.3}}, "ways_into_side_wells": [{"from": "an intermediate with the bond broken and nothing in its place", "to": "an intermediate with the bond broken and nothing in its place", "point": "saddle 3", "what": "Between the two ends of its descents, H15 moves from O8 to O6.", "unstable_mode_per_cm": "177i", "that_mode_mostly_changes": ["O8–H15"], "free_energy_at_25_C_kJ_per_mol": {"ωB97M-V": -9.5, "PBE0-D3(BJ)": 18.9, "r²SCAN-D4": 7.2, "LC-ωPBE-D3(BJ)": 24.2, "ωB97M-V in C-PCM": -6.5}, "energy_without_thermal_terms_by_ωB97M-V_kJ_per_mol": -68.4, "centre": "Ge2", "centre's_charge": 1.0, "centre's_neighbours": [{"atoms": "Ge2–Si5", "group": "SiH₃(O)(O), which leaves", "length_ang": 6.109, "bond_order": 0, "charge": 0.97}, {"atoms": "Ge2–F1", "group": "F", "length_ang": 1.873, "bond_order": 0.57, "charge": -0.62, "hydrogen_bonds_accepted": 1, "angle_from_the_leaving_atom": 27}, {"atoms": "Ge2–F3", "group": "F", "length_ang": 1.887, "bond_order": 0.55, "charge": -0.61, "hydrogen_bonds_accepted": 1, "angle_from_the_leaving_atom": 72}, {"atoms": "Ge2–F4", "group": "F", "length_ang": 1.892, "bond_order": 0.54, "charge": -0.6, "hydrogen_bonds_accepted": 1, "angle_from_the_leaving_atom": 74}], "other_changing_bonds": [{"atoms": "O8–H15", "length_ang": 2.081, "bond_order": 0.04}], "other_imaginary_modes_counted_as_real_per_cm": ["22i"]}, {"from": "an intermediate with the bond broken and nothing in its place", "to": "intermediate 2", "point": "saddle 4", "what": "Between the two ends of its descents, Si5–O6 breaks and H16 moves from O10 to O9.", "unstable_mode_per_cm": "413i", "that_mode_mostly_changes": ["O10–H16", "O9–H16"], "free_energy_at_25_C_kJ_per_mol": {"ωB97M-V": -40.3, "PBE0-D3(BJ)": -21.8, "r²SCAN-D4": -32.4, "LC-ωPBE-D3(BJ)": -11.8, "ωB97M-V in C-PCM": -35.0}, "energy_without_thermal_terms_by_ωB97M-V_kJ_per_mol": -89.1, "centre": "Ge2", "centre's_charge": 1.01, "centre's_neighbours": [{"atoms": "Ge2–Si5", "group": "SiH₃(O), which leaves", "length_ang": 4.464, "bond_order": 0, "charge": 0.99}, {"atoms": "Ge2–F1", "group": "F", "length_ang": 1.884, "bond_order": 0.56, "charge": -0.6, "hydrogen_bonds_accepted": 1, "angle_from_the_leaving_atom": 59}, {"atoms": "Ge2–F3", "group": "F", "length_ang": 1.889, "bond_order": 0.55, "charge": -0.6, "hydrogen_bonds_accepted": 1, "angle_from_the_leaving_atom": 60}, {"atoms": "Ge2–F4", "group": "F", "length_ang": 1.902, "bond_order": 0.53, "charge": -0.59, "hydrogen_bonds_accepted": 1, "angle_from_the_leaving_atom": 50}], "other_changing_bonds": [{"atoms": "Si5–O6", "length_ang": 2.671, "bond_order": 0.1}, {"atoms": "O9–H16", "length_ang": 1.166, "bond_order": 0.46}, {"atoms": "O10–H16", "length_ang": 1.26, "bond_order": 0.37}]}], "net_reaction": {"about": "That bond's reaction with the neutral reagent, between separate molecules in the continuum with no explicit water, each at 1 mol/L but for water, which is pure. The path's own products may differ from these, as by taking up water. Against eight measured equilibria, ωB97M-V's net reactions are 28 kJ/mol (109%) too favourable for the four in which HF replaces a borate's OH, and 6 (47%) off on average for the rest.", "smiles": "OO + [F][Ge]([F])([F])[SiH3] >> O + [F][Ge]([F])([F])[O][SiH3]", "free_energy_at_25_C_kJ_per_mol": {"ωB97M-V": -400.3, "PBE0-D3(BJ)": -384.4, "r²SCAN-D4": -396.6, "LC-ωPBE-D3(BJ)": -399.8, "CCSD(T)": -413.7, "ωB97M-V in C-PCM": -401.5}, "energy_without_thermal_terms_by_ωB97M-V_kJ_per_mol": -414.6}, "other_saddles_or_held_points": {"about": "These are the structures' own B3LYP-D4 energies, with no thermal terms, above the reactants' complex. None is on the paths above.", "list": [{"between": ["intermediate 1", "an intermediate with the bond broken and nothing in its place"], "is_a_saddle": false, "energy_kJ_per_mol": -82.8, "changing_bonds_ang": ["Si–O 3.37"]}, {"between": ["an adduct", "an adduct"], "is_a_saddle": true, "energy_kJ_per_mol": 3.0, "changing_bonds_ang": ["O–H 1.19", "O–H 1.22"]}, {"between": ["the reactants' complex", "an adduct"], "is_a_saddle": false, "energy_kJ_per_mol": 10.0, "changing_bonds_ang": ["Ge–O 3.46"]}, {"between": ["the products' complex", "an adduct"], "is_a_saddle": true, "energy_kJ_per_mol": 47.1, "changing_bonds_ang": ["Ge–Si 2.47", "Si–O 2.18", "O–O 1.49"]}]}, "starts_in_the_search": 13040, "series": ["Ge–SiH₃, with F or SiH₃ on the centre, in which what changes is the number of SiH₃ groups on the centre", "Ge–SiH₃, with H or F on the centre, in which what changes is the number of F groups on the centre", "Ge–SiH₃, with OH or F on the centre, in which what changes is the number of F groups on the centre", "MF₃–M′H₃, in which what changes is the elements M and M′", "GeF₃–SiH₃ with each etchant"], "structures_ang": {"the separate cluster": ["F 1.167 -0.779 1.981", "Ge 0.821 0.247 0.587", "F 0.825 1.839 1.349", "F 2.397 0.262 -0.208", "Si -1.084 -0.326 -0.771", "H -0.753 -1.654 -1.324", "H -1.152 0.745 -1.784", "H -2.221 -0.335 0.171"], "the reactants' complex": ["F -1.637 0.980 -0.577", "Ge -0.116 1.884 -0.663", "F -0.679 3.114 -1.830", "F 0.830 0.929 -1.821", "Si 0.904 2.886 1.266", "O 0.564 0.005 0.991", "O 1.682 -0.868 0.772", "O -1.914 -1.920 -0.892", "O 0.789 -1.851 -1.606", "O -1.347 -1.634 1.769", "H 2.270 2.335 1.320", "H 0.045 2.518 2.406", "H 0.890 4.341 1.000", "H -0.153 -0.606 1.352", "H 1.449 -1.306 -0.089", "H -2.083 -0.966 -0.982", "H -0.988 -2.016 -1.211", "H 1.279 -2.491 -2.146", "H 0.853 -0.999 -2.074", "H -1.626 -1.880 0.850", "H -1.010 -2.452 2.165"], "held point 1": ["F 0.009 -0.743 4.004", "Ge -1.173 -0.207 2.802", "F -2.221 0.716 3.918", "F -2.217 -1.627 2.644", "Si -0.558 1.100 0.881", "O 0.278 2.598 -2.015", "O -0.946 2.264 -2.700", "O 1.680 0.364 -2.371", "O 0.299 -1.817 -1.491", "O 0.298 -1.862 1.319", "H 0.911 1.009 0.820", "H -1.259 0.439 -0.233", "H -1.053 2.462 1.161", "H 0.823 1.764 -2.135", "H -0.827 2.682 -3.571", "H 2.518 0.389 -1.884", "H 1.205 -0.437 -2.028", "H 0.004 -2.748 1.586", "H 0.307 -1.884 -0.510", "H 0.695 -2.646 -1.802", "H 1.226 -1.816 1.605"], "intermediate 1": ["F 0.518 0.373 -2.173", "Ge 1.963 -0.688 -2.779", "F 2.875 -0.447 -1.151", "F 1.118 -2.271 -2.142", "Si -0.586 3.037 1.041", "O -0.446 1.358 0.810", "O -1.236 0.998 -0.352", "O 1.511 -0.590 1.163", "O -2.212 -1.537 0.185", "O 0.157 -2.498 0.237", "H -2.008 3.384 1.250", "H -0.036 3.746 -0.134", "H 0.227 3.244 2.258", "H 0.875 0.157 1.115", "H -0.538 0.756 -1.024", "H 0.715 -1.736 0.697", "H 2.103 -0.460 0.387", "H -2.661 -1.586 1.044", "H -1.996 -0.584 0.051", "H -0.820 -2.168 0.230", "H 0.477 -2.490 -0.714"], "saddle 1": ["F -0.793 -2.217 -0.880", "Ge -2.229 -1.040 -0.811", "F -1.700 -0.158 -2.365", "F -3.340 -2.198 -1.721", "Si 0.202 0.150 3.020", "O -0.052 1.108 1.663", "O -1.187 0.236 0.784", "O 0.094 1.846 -2.314", "O 1.785 -1.436 -0.689", "O 1.567 1.086 -0.381", "H 0.687 -1.193 2.629", "H 1.244 0.881 3.783", "H -1.046 0.037 3.807", "H -1.931 0.855 0.934", "H -0.579 1.132 -2.405", "H 0.558 1.878 -3.165", "H 1.697 0.068 -0.508", "H 0.861 -1.772 -0.733", "H 2.175 -1.853 0.096", "H 0.984 1.176 0.440", "H 1.003 1.415 -1.183"], "the products' complex": ["F 0.372 -0.866 -1.419", "Ge -0.033 0.818 -0.871", "F 0.014 1.443 -2.567", "F -0.709 2.374 -0.250", "Si 3.093 0.472 -0.729", "O 1.671 1.229 -0.421", "O -0.391 0.083 0.926", "O 0.890 -2.095 1.565", "O -1.973 0.308 -1.311", "O -3.071 -0.148 1.071", "H 4.180 1.364 -0.257", "H 3.199 -0.822 -0.002", "H 3.283 0.208 -2.179", "H -1.346 -0.046 1.163", "H 0.106 -0.770 1.159", "H 1.793 -2.056 1.207", "H 1.008 -2.160 2.527", "H -2.416 0.972 -1.867", "H -2.555 0.162 -0.514", "H -3.508 -0.997 1.247", "H -3.606 0.527 1.521"], "held point 2": ["F 2.115 2.283 0.009", "Ge 1.304 1.737 1.496", "F 1.399 3.262 2.399", "F 2.622 0.873 2.293", "Si -0.877 0.727 1.332", "O 1.559 -0.808 0.197", "O 1.078 -1.222 -1.091", "O -1.443 -2.423 -0.909", "O 1.080 1.118 -2.346", "O -3.495 -1.237 0.538", "H -0.740 -0.540 2.069", "H -1.791 1.691 1.976", "H -1.077 0.603 -0.120", "H 2.518 -0.968 0.138", "H -0.559 -1.993 -0.933", "H 1.682 1.149 -3.105", "H -1.271 -3.331 -0.616", "H 1.065 -0.361 -1.611", "H 1.498 1.680 -1.667", "H -2.764 -1.642 0.015", "H -3.903 -0.599 -0.066"], "intermediate 2": ["F 1.790 -1.342 1.880", "Ge 2.174 0.378 2.606", "F 0.339 0.727 2.856", "F 2.134 1.169 0.886", "Si 0.775 1.149 -2.648", "O -1.899 0.628 1.461", "O -1.674 1.554 0.385", "O 0.350 -1.833 -0.174", "O -2.019 -1.949 0.636", "O 0.529 0.617 -1.078", "H -0.289 0.512 -3.452", "H 0.661 2.625 -2.700", "H 2.115 0.732 -3.123", "H -1.073 0.695 2.008", "H -0.976 1.118 -0.163", "H 0.916 -1.710 0.649", "H 0.391 -0.939 -0.640", "H -2.109 -1.002 0.919", "H -0.647 -1.946 0.142", "H 1.172 0.892 -0.367", "H -2.659 -2.075 -0.084"], "saddle 2": ["F -2.616 3.327 -1.324", "Ge -2.234 1.716 -0.507", "F -0.918 1.287 -1.760", "F -0.990 2.488 0.644", "Si 2.545 0.047 -1.186", "O -1.171 -1.258 1.623", "O -1.985 -0.209 0.669", "O 1.014 -0.511 -1.518", "O 0.311 0.693 2.287", "O -0.029 -2.572 -0.147", "H 3.021 0.950 -2.262", "H 2.573 0.778 0.107", "H 3.400 -1.156 -1.105", "H -0.484 -0.547 1.953", "H 0.284 0.149 -1.617", "H 0.362 -1.869 -0.732", "H -0.668 -3.053 -0.697", "H -0.074 1.395 1.716", "H 1.237 0.614 2.006", "H -0.687 -1.852 0.871", "H -2.892 -0.417 0.978"], "saddle 3": ["F -1.290 2.244 0.962", "Ge -2.154 2.271 2.624", "F -3.092 0.694 2.188", "F -0.767 1.264 3.425", "Si 0.797 -0.491 -1.957", "O 0.383 1.003 -0.770", "O 1.477 1.399 0.067", "O -1.785 -0.570 0.161", "O 1.091 -0.145 2.118", "O 1.250 -1.963 -3.194", "H 1.920 0.279 -2.503", "H 1.019 -1.418 -0.841", "H -0.544 -0.325 -2.536", "H -1.309 -1.313 0.561", "H -0.435 0.974 -0.195", "H 0.421 0.342 2.653", "H -2.291 -0.175 0.902", "H 1.392 0.779 0.873", "H 1.861 -0.253 2.698", "H 0.791 -2.817 -3.083", "H 1.264 -1.780 -4.152"], "saddle 4": ["F 0.519 -2.959 -0.790", "Ge -0.816 -2.892 -2.117", "F 0.177 -1.626 -3.106", "F -1.760 -1.527 -1.187", "Si 0.667 0.834 -0.155", "O 2.256 -0.468 -1.862", "O 2.837 -1.669 -1.320", "O -0.212 2.438 3.167", "O -2.644 0.127 0.590", "O -0.629 1.457 0.779", "H 1.791 1.778 0.004", "H 0.954 -0.490 0.419", "H 0.075 0.845 -1.501", "H 1.569 -0.812 -2.486", "H 0.543 2.025 3.617", "H -1.700 0.794 0.736", "H 0.013 3.382 3.124", "H 2.052 -2.156 -0.965", "H -2.844 -0.331 1.426", "H -2.394 -0.579 -0.075", "H -0.455 1.827 1.703"]}, "run_times": ["search by a learned potential (OrbMol-v2) plus a model of solvation, 3 runs (13 to 21 atoms): 121 to 796 s each on 16 vCPUs (AMD EPYC, Intel Xeon).", "convergence of saddles, with the descents to their ends, by B3LYP-D4 in C-PCM water, in PySCF, 10 runs (21 atoms): 336 to 787 s each on 8 vCPUs (AMD EPYC, Intel Xeon).", "relaxation of the lowest candidates by B3LYP-D4 in C-PCM water, in PySCF, 5 runs (21 atoms): 117 to 475 s each on 8 vCPUs (AMD EPYC, Intel Xeon).", "search by a learned potential (OrbMol-v2) plus a model of solvation, 2 runs (21 atoms): 288 to 379 s each on 32 vCPUs (AMD EPYC).", "vibrations by B3LYP-D4 in C-PCM water, in PySCF, 10 runs (21 atoms): 349 to 1,300 s each on 16 vCPUs (AMD EPYC, Intel Xeon).", "def2-TZVPD single points in PySCF, in four functionals in SMD water, and in ωB97M-V also in C-PCM and a vacuum, 16 runs (3 to 21 atoms): 18 to 1,004 s each on 4 vCPUs (AMD EPYC, Intel Xeon).", "search by a learned potential (OrbMol-v2) plus a model of solvation, 4 runs (3 to 9 atoms): 10 to 167 s each on 4 vCPUs (AMD EPYC).", "relaxation of the lowest candidates by B3LYP-D4 in C-PCM water, in PySCF, 5 runs (3 to 13 atoms): 17 to 457 s each on 4 vCPUs (AMD EPYC).", "vibrations by B3LYP-D4 in C-PCM water, in PySCF, 5 runs (3 to 13 atoms): 7 to 184 s each on 4 vCPUs (AMD EPYC, Intel Xeon)."]}